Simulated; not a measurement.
{"formula": "Mn2Co", "space_group": "Pnma", "property": "Bader charges", "method": {"name": "r²SCAN, with Bader's analysis of the density", "program": "our DFT code", "known_error": "In our tests on over 100 crystals, our DFT code's and VASP's mean charges of an element differed by 0.01 e in the median, and by about 0.3 e at most, in perchlorates, where our DFT code's match a calculation with all the electrons."}, "notes": ["Sites are numbered by element in the order of the structure's list, and are given only where an element's atoms differ by 0.05 e or more.", "A Bader charge is not an oxidation state: in a salt it's usually smaller, and in an alloy it also counts how the atoms share the space.", "Our own script averages the atoms' charges, and gives any maximum of the density on a bond between two like atoms of a non-metal or metalloid to those atoms.", "Electrons between the atoms, as in an electride, count as an atom's unless the density has a maximum there.", "The remaining notes are on the crystal's structure and ground state.", "r²SCAN puts the magnetic metals Cr, Fe and Co too low in energy beside many of their compounds, so one that has been made can seem unstable, most of all where that element is among its competing phases.", "r²SCAN can give a metal moments that are too large, or that the real one lacks, and can choose the wrong order.", "r²SCAN's large moments on Mn made several metals' volumes over 5% too large in our tests."], "caution": "The crystal's structure or ground state is in some doubt; see the notes after the results.", "structure": {"cell": {"a": 5.076, "b": 4.133, "c": 7.263}, "sites": [["Mn", "4c", 0.014, 0.25, 0.2478], ["Mn", "4c", 0.1848, 0.25, 0.5808], ["Co", "4c", 0.172, 0.25, 0.9205]], "relaxed_in": "r²SCAN", "starting_structure": "a calculated one from the Alexandria database"}, "values": {"mean_charges_e": {"Mn": 0.27, "Co": -0.54}, "charges_of_unlike_sites_e": {"Mn1": 0.22, "Mn2": 0.32}, "mean_basin_volumes_Å3": {"Mn": 12.2, "Co": 13.7}}, "ground_state": {"method": "r²SCAN", "program": "our DFT code", "energy_above_hull_meV_per_atom": 152, "magnetic_order": "antiferromagnetic"}, "notes_on_the_results": {"notes": ["The remaining notes are on the crystal's structure and ground state.", "The crystal's relaxation moved far from the starting structure.", "The crystal lies 152 meV per atom above another structure of this formula, one from our own calculations in space group I4/mmm."]}, "run_times": {"this_property": ["Our DFT code, r²SCAN single point with Bader charges (12 atoms, 560 k-points, spin-polarised): 72 s on 16 vCPUs (AMD EPYC)."]}}